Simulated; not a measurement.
{"formula": "Mn2Pt5Ga", "space_group": "Pbam", "property": "magnetic moments under pressure", "method": {"name": "r²SCAN, from cells of slightly less and more volume with the shape and atoms relaxed, at 0 K", "program": "dft", "known_error": "In our tests of r²SCAN on three strongly magnetic metals, the net moment's fall with pressure was within 12% of the measured one in two of them, but three times too small in YFe₂, and in 29 crystals whose d ln m/d ln V was 1 or more, another meta-GGA found no magnetic order in half, and typically differed by a factor of two in the rest."}, "notes": ["The values leave out spin–orbit coupling.", "The remaining notes are on the crystal's structure and ground state.", "r²SCAN can give a metal moments that are too large, or that the real one lacks, and can choose the wrong order."], "structure": {"cell": {"a": 5.485, "b": 10.822, "c": 4.004}, "sites": [["Mn", "4g", 0.2001, 0.1368, 0], ["Pt", "2b", 0, 0, 0.5], ["Pt", "4g", 0.2072, 0.3895, 0], ["Pt", "4h", 0.0482, 0.7424, 0.5], ["Ga", "2d", 0, 0.5, 0.5]], "relaxed_in": "r²SCAN", "starting_structure": "a calculated one from the Alexandria database"}, "values": {"log_moment_slope_with_log_volume": 0.35, "hydrostatic_bulk_modulus_GPa": 205}, "ground_state": {"method": "r²SCAN", "program": "dft", "energy_above_hull_meV_per_atom": 0, "magnetic_order": "antiferromagnetic"}, "notes_on_the_results": {"notes": ["With 2% less and more volume (steps of 0.02 in ln V), and the shape and atoms relaxed, in the same magnetic order, the pressure changes by +4.30 and −3.88 GPa, which is a bulk modulus of 205 GPa. Each 1% of volume changes a by 0.35%, b by 0.32% and c by 0.33%.", "The integral of the spin density's size, which is 1.14 μB per atom, changes by −0.72% when squeezed and by +0.69% when stretched, so d ln m/d ln V is 0.35."]}, "run_times": {"this_property": ["r²SCAN relaxation in a fixed cell, 8 runs (32 atoms, 200 k-points, spin-polarised): from 93 s (2 steps) to 3.7 min (4 steps) on 16 vCPUs (Intel Xeon), summing to 21 min."]}}